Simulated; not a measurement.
{"formula": "SrZrPt2Ga2", "space_group": "P-3m1", "property": "Bader charges", "method": {"name": "r²SCAN, with Bader's analysis of the density", "program": "our DFT code", "known_error": "In our tests on over 100 crystals, our DFT code's and VASP's mean charges of an element differed by 0.01 e in the median, and by about 0.3 e at most, in perchlorates, where our DFT code's match a calculation with all the electrons."}, "notes": ["A Bader charge is not an oxidation state: in a salt it's usually smaller, and in an alloy it also counts how the atoms share the space.", "Our own script averages the atoms' charges, and gives any maximum of the density on a bond between two like atoms of a non-metal or metalloid to those atoms.", "Electrons between the atoms, as in an electride, count as an atom's unless the density has a maximum there.", "The values leave out spin–orbit coupling."], "structure": {"cell": {"a": 4.426, "c": 7.375}, "sites": [["Sr", "1a", 0, 0, 0], ["Zr", "1b", 0, 0, 0.5], ["Pt", "2d", "1/3", "2/3", 0.3143], ["Ga", "2d", "1/3", "2/3", 0.6968]], "relaxed_in": "r²SCAN", "starting_structure": "a calculated one from the Alexandria database"}, "values": {"mean_charges_e": {"Sr": 1.43, "Zr": 1.76, "Pt": -1.65, "Ga": 0.06}, "mean_basin_volumes_Å3": {"Sr": 19.7, "Zr": 13.4, "Pt": 28.2, "Ga": 17.8}}, "ground_state": {"method": "r²SCAN", "program": "our DFT code", "energy_above_hull_meV_per_atom": 6, "magnetic_order": "none"}, "run_times": {"this_property": ["Our DFT code, r²SCAN single point with Bader charges (6 atoms, 847 k-points): 18 s on 4 vCPUs (AMD EPYC)."]}}